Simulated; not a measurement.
{"material": "WB on SiGe(110)", "family": "metallic compounds on silicon and germanium", "design": {"semiconductor": "SiGe", "face": "(110)", "contact": "WB"}, "name": "WB on SiGe(110)", "semiconductor": "SiGe", "semiconductor_face": "(110)", "contact": "WB", "contact_structure": "relaxed from COD 9008954", "contact_space_group": "I4_1/amd", "spin": "none, so any magnetic order is left out", "terminating_element": null, "segregated_element": null, "method": "Periodic cells of alternating semiconductor and contact, each with two interfaces and its own orientation of the contact, which takes the strain. The learned potential PET-MAD chose each cell's endings and arrangement. Our DFT code then relaxed all but the semiconductor's middle in r²SCAN (PAW, 480 eV). A barrier joins r²SCAN's Fermi level to the bulk's HSE06 band edges through the electrostatic potential in that middle, with spin–orbit coupling in the valence edge. It and the interface energy are means of the cell's two interfaces. The interface energy is against the bulk semiconductor and the strained contact, whose strain energy is the learned potential's, at the chemical potentials given, which are in the middle of any range that is left free, and against the pure element for any added atoms. That with no reservoir has each cell at the potentials that favour it least, of those that the two crystals allow. A relaxation has settled once its forces are under 0.12 eV/Å and the next step promises under 0.03 eV, or once they are under 0.35 eV/Å and two steps have gained under 0.03 eV.", "check_against_measurements": {"summary": "This method failed its comparison with measurements on such contacts. Against published barriers of 12 compound contacts on Si and Ge, half of them sputtered nitrides and most with one reading, it was 0.30 eV off (root mean square). The difference between two contacts was 0.36 eV off, which is worse than the 0.26 eV of predicting none, and had the right sign in only 7 of 18 pairs that differ by 0.2 eV or more. Three of the nitrides, including the worst miss, had an amorphous layer at the interface, which the calculation lacks, but it fails without them too. SiGe and interface energies are unchecked. So these values are this method's, and aren't known to be a real contact's.", "properties": {}}, "notes": ["every interface is clean and at 0 K; the search lets the outer 3 to 4 Å of each crystal mix, which for a reactive metal can take up most or all of the contact, as that may be only 11 Å thick", "the search is short and can miss the lowest arrangement, and the barriers have no image lowering or band bending", "the k-mesh is shifted to leave out the zone's centre, so states at a band's very edge aren't sampled; a negative barrier means that the Fermi level lies in the band, and its size is rough", "VASP supplied the band edges' small steps from the k-mesh to the true extrema, and the spin–orbit shift", "SiGe is an ordered crystal, which stands for the alloy with equal parts"], "electron_barrier_eV": 0.53, "hole_barrier_eV": 0.51, "hse06_band_gap_eV": 1.03, "interface_energy_J_per_m2": 1.64, "interface_energy_with_no_reservoir_J_per_m2": 1.66, "values_are": "means over the cells", "cells_without_a_result": 0, "barrier_standard_error_eV": 0.08, "barrier_standard_error_is": "from the 0.14 eV by which such a contact's cells usually scatter", "chemical_potentials_against_the_elements_eV": {"Si": 0.01, "Ge": 0.01, "W": -0.38, "B": -0.38}, "cells": [{"contact_face": "(001)", "contact_strains_percent": [2.3, -3.5], "area_angstrom2": 87.0, "formula": "B88Ge52Si54W90", "electron_barrier_eV": 0.57, "hole_barrier_eV": 0.47, "interface_energy_J_per_m2": 1.59, "k_mesh": [4, 4, 1], "largest_force_eV_per_angstrom": 0.117, "relaxation_settled": true, "thickest_mixed_layer_angstrom": 0.0, "contact_atoms": 178, "contact_atoms_over_3.6_angstrom_from_the_semiconductors": 130, "structure_from_the_learned_potential": {"lattice_angstrom": [[7.841, 5.545, 0.0], [-7.841, 5.545, 0.0], [0.836, -4.392, 46.783]], "species": ["W", "W", "W", "W", "W", "W", "W", "W", "W", "B", "B", "B", "B", "B", "B", "B", "B", "B", "B", "B", "B", "B", "B", "B", "B", "B", "W", "W", "W", "W", "W", "W", "W", "W", "W", "Si", "Si", "Si", "Ge", "Si", "Si", "Ge", "Ge", "Ge", "Si", "Si", "Ge", "Ge", "Ge", "Ge", "Si", "Si", "Si", "Ge", "Si", "Ge", "Si", "Si", "Ge", "Ge", "Si", "Si", "Si", "Si", "Ge", "Ge", "Ge", "Ge", "Si", "Si", "Si", "Si", "Ge", "Ge", "Ge", "Ge", "Si", "Si", "Si", "Si", "Ge", "Ge", "Ge", "Ge", "Si", "Si", "Si", "Si", "Ge", "Ge", "Ge", "Ge", "Si", "Si", "Si", "Si", "Ge", "Ge", "Ge", "Ge", "Si", "Si", "Si", "Si", "Ge", "Ge", "Ge", "Ge", "Si", "Si", "Si", "Si", "Ge", "Ge", "Ge", "Ge", "Ge", "Ge", "Si", "Ge", "Si", "Si", "Ge", "Si", "Si", "Si", "Si", "Ge", "Ge", "Ge", "Ge", "Si", "Ge", "Ge", "Ge", "Ge", "Si", "Si", "Si", "Si", "Si", "W", "W", "W", "W", "W", "W", "W", "W", "W", "B", "B", "B", "B", "B", "B", "B", "B", "B", "B", "B", "B", "B", "B", "B", "B", "B", "W", "W", "W", "W", "W", "W", "W", "W", "W", "W", "W", "W", "W", "W", "W", "W", "W", "W", "B", "B", "B", "B", "B", "B", "B", "B", "B", "B", "B", "B", "B", "B", "B", "B", "B", "B", "W", "W", "W", "W", "W", "W", "W", "W", "W", "W", "W", "W", "W", "W", "W", "W", "W", "W", "B", "B", "B", "B", "B", "B", "B", "B", "B", "B", "B", "B", "B", "B", "B", "B", "B", "B", "W", "W", "W", "W", "W", "W", "W", "W", "W", "W", "W", "W", "W", "W", "W", "W", "W", "W", "B", "B", "B", "B", "B", "B", "B", "B", "B", "B", "B", "B", "B", "B", "B", "B", "B", "B", "W", "W", "W", "W", "W", "W", "W", "W", "W"], "cartesian_positions_angstrom": [[-0.594, 6.796, -16.119], [6.404, 5.56, -16.115], [3.764, 7.414, -16.114], [1.182, 9.237, -16.11], [2.038, 4.932, -16.115], [-3.166, 8.634, -16.109], [0.304, 2.479, -16.111], [-4.895, 6.144, -16.087], [-2.352, 4.338, -16.086], [-7.083, 5.851, -15.412], [2.496, 2.773, -15.41], [1.588, 7.087, -15.403], [-1.0, 8.947, -15.394], [4.223, 5.249, -15.4], [-0.159, 4.622, -15.394], [-1.888, 2.187, -15.39], [-2.788, 6.454, -15.341], [-4.482, 4.039, -15.339], [1.65, 1.524, -14.43], [-1.894, 7.701, -14.413], [-0.125, 10.174, -14.418], [0.711, 5.853, -14.421], [5.092, 6.488, -14.419], [2.471, 8.336, -14.403], [3.36, 4.021, -14.407], [-1.034, 3.412, -14.367], [-0.535, 1.239, -13.684], [-1.456, 5.574, -13.67], [2.885, 6.179, -13.645], [1.195, 3.703, -13.646], [-4.048, 7.465, -13.624], [-3.231, 3.054, -13.627], [-5.842, 4.911, -13.619], [0.286, 7.994, -13.611], [5.556, 4.344, -13.609], [1.639, 1.602, -12.191], [5.172, 6.569, -12.195], [0.637, 5.756, -12.181], [-3.655, 5.208, -12.156], [-1.895, 7.713, -12.143], [2.425, 8.203, -12.071], [-0.107, 10.142, -11.977], [-1.007, 3.394, -11.922], [3.444, 4.159, -11.886], [0.162, 5.816, -9.844], [-3.841, 5.634, -9.81], [-5.944, 6.82, -9.793], [-1.897, 7.058, -9.778], [5.748, 6.667, -9.784], [2.135, 7.164, -9.738], [-0.052, 10.962, -9.705], [3.754, 5.371, -9.692], [-1.954, 2.768, -7.978], [0.017, 4.195, -7.99], [1.891, 2.717, -7.873], [-3.849, 4.216, -7.862], [-1.968, 8.339, -7.792], [2.042, 8.404, -7.755], [0.007, 9.656, -7.744], [3.844, 4.065, -7.743], [-3.901, 5.564, -5.878], [-0.021, 0.019, -5.855], [0.006, 5.511, -5.934], [3.924, 5.554, -5.869], [1.968, 6.922, -5.872], [-1.938, 6.918, -5.869], [5.882, 6.973, -5.934], [-5.898, 6.917, -5.881], [-1.96, 8.317, -3.921], [1.96, 2.772, -3.921], [1.96, 8.317, -3.921], [-1.96, 2.772, -3.921], [-3.921, 4.158, -3.921], [0.0, 9.703, -3.921], [0.0, 4.158, -3.921], [3.921, 4.158, -3.921], [0.0, 0.0, -1.96], [3.921, 5.545, -1.96], [-3.921, 5.545, -1.96], [0.0, 5.545, -1.96], [-1.96, 6.931, -1.96], [-5.881, 6.931, -1.96], [1.96, 6.931, -1.96], [5.881, 6.931, -1.96], [1.96, 2.772, 0.0], [-1.96, 2.772, 0.0], [-1.96, 8.317, 0.0], [1.96, 8.317, 0.0], [0.0, 9.703, 0.0], [3.921, 4.158, 0.0], [-3.921, 4.158, 0.0], [0.0, 4.158, 0.0], [3.921, 5.545, 1.96], [0.0, 5.545, 1.96], [-7.841, 5.545, 1.96], [-3.921, 5.545, 1.96], [-5.881, 6.931, 1.96], [5.881, 6.931, 1.96], [-1.96, 6.931, 1.96], [1.96, 6.931, 1.96], [-1.96, 2.772, 3.921], [1.96, 8.317, 3.921], [1.96, 2.772, 3.921], [-1.96, 8.317, 3.921], [3.921, 4.158, 3.921], [0.0, 4.158, 3.921], [0.0, 9.703, 3.921], [-3.921, 4.158, 3.921], [-0.023, 5.558, 5.857], [-3.923, 5.552, 5.873], [3.931, 5.565, 5.863], [-0.001, -0.032, 5.932], [5.893, 6.919, 5.871], [1.937, 6.92, 5.884], [-5.88, 6.92, 5.882], [-1.961, 6.967, 5.934], [-0.003, 4.097, 7.741], [-4.011, 4.076, 7.76], [2.025, 2.833, 7.789], [3.976, 4.186, 7.816], [-1.987, 2.795, 7.797], [1.878, 8.265, 7.878], [0.009, 9.745, 7.989], [-1.956, 8.308, 7.973], [-0.067, 5.39, 9.706], [3.979, 5.644, 9.706], [-4.094, 5.378, 9.721], [-2.083, 6.672, 9.795], [-1.908, 1.501, 9.779], [1.872, 6.805, 9.787], [2.133, 1.636, 9.818], [0.158, 0.268, 9.847], [-4.426, 4.087, 11.875], [-1.05, 8.811, 11.899], [-0.137, 4.521, 11.972], [4.145, 5.075, 12.017], [-1.929, 2.098, 12.156], [-7.264, 5.674, 12.178], [2.385, 2.601, 12.187], [1.613, 7.076, 12.193], [-2.727, 6.481, 12.202], [0.229, 2.368, 13.602], [-2.33, 4.262, 13.614], [1.996, 4.873, 13.617], [-3.244, 8.558, 13.634], [-4.987, 6.083, 13.638], [3.766, 7.337, 13.638], [1.154, 9.171, 13.644], [-0.58, 6.695, 13.685], [6.321, 5.492, 13.684], [-1.059, 8.859, 14.37], [-4.522, 3.944, 14.406], [-2.812, 6.419, 14.42], [-7.148, 5.795, 14.42], [-0.143, 4.53, 14.42], [4.152, 5.156, 14.423], [-1.912, 2.095, 14.423], [1.587, 7.003, 14.435], [3.277, 3.9, 15.337], [1.576, 1.497, 15.348], [-0.189, 10.084, 15.388], [-1.936, 7.639, 15.397], [-3.67, 5.182, 15.4], [-1.025, 3.318, 15.403], [2.447, 8.251, 15.412], [5.048, 6.404, 15.412], [0.711, 5.762, 15.416], [-4.138, 7.347, 16.095], [1.161, 3.599, 16.096], [-3.213, 3.02, 16.113], [-1.483, 5.474, 16.115], [-5.854, 4.867, 16.12], [0.255, 7.941, 16.12], [2.888, 6.079, 16.121], [5.467, 4.241, 16.124], [-0.601, 1.157, 16.127], [5.053, 6.4, 17.919], [-1.041, 3.317, 17.915], [0.698, 5.779, 17.912], [-0.179, 10.095, 17.916], [1.565, 1.469, 17.916], [3.308, 3.934, 17.917], [2.439, 8.248, 17.913], [-3.665, 5.173, 17.91], [-1.925, 7.633, 17.91], [-0.613, 1.162, 18.622], [1.132, 3.624, 18.613], [2.873, 6.092, 18.618], [-5.842, 4.857, 18.618], [-4.101, 7.324, 18.612], [5.484, 4.242, 18.62], [-3.224, 3.015, 18.614], [-1.485, 5.475, 18.611], [0.256, 7.936, 18.613], [-1.917, 2.088, 19.668], [-0.174, 4.55, 19.663], [1.567, 7.014, 19.663], [-7.146, 5.78, 19.669], [2.438, 2.702, 19.667], [4.181, 5.167, 19.67], [-4.531, 3.935, 19.663], [-2.79, 6.399, 19.66], [-1.048, 8.861, 19.664], [6.36, 5.473, 20.371], [0.262, 2.394, 20.37], [2.003, 4.858, 20.368], [1.132, 9.168, 20.367], [-4.966, 6.09, 20.368], [-3.225, 8.552, 20.368], [3.746, 7.324, 20.368], [-2.353, 4.244, 20.366], [-0.611, 6.705, 20.365], [-1.918, 2.086, 22.17], [-0.176, 4.55, 22.17], [1.567, 7.014, 22.17], [-7.144, 5.781, 22.171], [2.439, 2.701, 22.171], [4.181, 5.166, 22.17], [-4.531, 3.934, 22.17], [-2.788, 6.397, 22.17], [-1.045, 8.861, 22.17], [6.36, 5.473, 22.877], [0.26, 2.393, 22.877], [2.002, 4.857, 22.876], [1.132, 9.169, 22.877], [-4.967, 6.089, 22.877], [-3.224, 8.553, 22.876], [3.745, 7.322, 22.876], [-2.354, 4.241, 22.876], [-0.611, 6.705, 22.876], [-0.611, 1.161, 23.911], [1.132, 3.625, 23.911], [2.874, 6.09, 23.911], [-5.838, 4.857, 23.912], [-4.095, 7.321, 23.911], [5.488, 4.241, 23.911], [-3.225, 3.009, 23.911], [-1.482, 5.474, 23.911], [0.26, 7.938, 23.912], [5.053, 6.397, 24.62], [-1.046, 3.317, 24.62], [0.696, 5.782, 24.62], [-0.174, 10.093, 24.621], [1.568, 1.467, 24.62], [3.311, 3.932, 24.62], [2.439, 8.246, 24.62], [-3.66, 5.165, 24.62], [-1.916, 7.629, 24.62], [5.49, 4.242, 26.423], [-0.611, 1.161, 26.423], [1.133, 3.626, 26.418], [0.263, 7.941, 26.426], [-5.838, 4.857, 26.426], [-4.095, 7.32, 26.422], [2.877, 6.091, 26.422], [-3.223, 3.01, 26.423], [-1.48, 5.477, 26.421], [-0.176, 10.095, 27.128], [1.566, 1.467, 27.122], [3.31, 3.932, 27.118], [2.441, 8.246, 27.127], [-3.66, 5.165, 27.124], [-1.917, 7.632, 27.125], [5.053, 6.398, 27.123], [-1.046, 3.319, 27.118], [0.698, 5.784, 27.12], [6.357, 5.475, 28.178], [0.261, 2.394, 28.166], [2.006, 4.857, 28.166], [1.135, 9.171, 28.178], [-4.967, 6.086, 28.173], [-3.224, 8.553, 28.169], [3.752, 7.32, 28.176], [-2.348, 4.244, 28.17], [-0.606, 6.71, 28.172], [-1.048, 8.867, 28.881], [-7.15, 5.783, 28.879], [2.438, 2.7, 28.871], [1.578, 7.012, 28.877], [-4.522, 3.928, 28.879], [-2.785, 6.4, 28.875], [4.182, 5.164, 28.875], [-1.915, 2.086, 28.876], [-0.17, 4.55, 28.87]]}, "structure_relaxed_in_r2scan": {"lattice_angstrom": [[7.841, 5.545, 0.0], [-7.841, 5.545, 0.0], [0.896, -4.264, 46.716]], "species": ["W", "W", "W", "W", "W", "W", "W", "W", "W", "B", "B", "B", "B", "B", "B", "B", "B", "B", "B", "B", "B", "B", "B", "B", "B", "B", "W", "W", "W", "W", "W", "W", "W", "W", "W", "Si", "Si", "Si", "Ge", "Si", "Si", "Ge", "Ge", "Ge", "Si", "Si", "Ge", "Ge", "Ge", "Ge", "Si", "Si", "Si", "Ge", "Si", "Ge", "Si", "Si", "Ge", "Ge", "Si", "Si", "Si", "Si", "Ge", "Ge", "Ge", "Ge", "Si", "Si", "Si", "Si", "Ge", "Ge", "Ge", "Ge", "Si", "Si", "Si", "Si", "Ge", "Ge", "Ge", "Ge", "Si", "Si", "Si", "Si", "Ge", "Ge", "Ge", "Ge", "Si", "Si", "Si", "Si", "Ge", "Ge", "Ge", "Ge", "Si", "Si", "Si", "Si", "Ge", "Ge", "Ge", "Ge", "Si", "Si", "Si", "Si", "Ge", "Ge", "Ge", "Ge", "Ge", "Ge", "Si", "Ge", "Si", "Si", "Ge", "Si", "Si", "Si", "Si", "Ge", "Ge", "Ge", "Ge", "Si", "Ge", "Ge", "Ge", "Ge", "Si", "Si", "Si", "Si", "Si", "W", "W", "W", "W", "W", "W", "W", "W", "W", "B", "B", "B", "B", "B", "B", "B", "B", "B", "B", "B", "B", "B", "B", "B", "B", "B", "W", "W", "W", "W", "W", "W", "W", "W", "W", "W", "W", "W", "W", "W", "W", "W", "W", "W", "B", "B", "B", "B", "B", "B", "B", "B", "B", "B", "B", "B", "B", "B", "B", "B", "B", "B", "W", "W", "W", "W", "W", "W", "W", "W", "W", "W", "W", "W", "W", "W", "W", "W", "W", "W", "B", "B", "B", "B", "B", "B", "B", "B", "B", "B", "B", "B", "B", "B", "B", "B", "B", "B", "W", "W", "W", "W", "W", "W", "W", "W", "W", "W", "W", "W", "W", "W", "W", "W", "W", "W", "B", "B", "B", "B", "B", "B", "B", "B", "B", "B", "B", "B", "B", "B", "B", "B", "B", "B", "W", "W", "W", "W", "W", "W", "W", "W", "W"], "cartesian_positions_angstrom": [[-0.711, 6.579, -16.115], [6.274, 5.338, -16.087], [3.664, 7.198, -16.083], [1.058, 9.04, -16.09], [1.926, 4.731, -16.124], [-3.303, 8.42, -16.106], [0.163, 2.256, -16.127], [-5.009, 5.913, -16.091], [-2.469, 4.116, -16.095], [-7.221, 5.637, -15.41], [2.362, 2.561, -15.448], [1.477, 6.886, -15.396], [-1.126, 8.726, -15.384], [4.092, 5.022, -15.351], [-0.274, 4.421, -15.43], [-2.004, 1.959, -15.374], [-2.902, 6.221, -15.352], [-4.592, 3.83, -15.325], [1.508, 1.312, -14.435], [-2.016, 7.484, -14.401], [-0.267, 9.966, -14.37], [0.602, 5.654, -14.411], [4.967, 6.268, -14.351], [2.369, 8.112, -14.368], [3.213, 3.776, -14.355], [-1.148, 3.206, -14.383], [-0.662, 1.049, -13.636], [-1.549, 5.351, -13.683], [2.752, 5.932, -13.62], [1.041, 3.476, -13.74], [-4.195, 7.204, -13.708], [-3.311, 2.856, -13.607], [-5.95, 4.725, -13.617], [0.169, 7.792, -13.605], [5.41, 4.104, -13.581], [1.553, 1.524, -12.179], [5.077, 6.437, -12.067], [0.551, 5.407, -12.153], [-3.727, 5.018, -12.144], [-2.076, 7.505, -12.152], [2.343, 8.085, -12.088], [-0.185, 9.971, -11.937], [-1.188, 3.043, -11.741], [3.671, 4.436, -11.581], [0.172, 5.77, -9.841], [-3.851, 5.562, -9.805], [-5.934, 6.771, -9.801], [-1.912, 6.989, -9.794], [5.947, 6.903, -9.659], [2.108, 7.196, -9.765], [-0.042, 10.94, -9.672], [3.954, 5.669, -9.556], [-1.865, 2.857, -7.821], [0.088, 4.247, -7.926], [1.94, 2.743, -7.902], [-3.845, 4.191, -7.835], [-1.97, 8.326, -7.813], [2.029, 8.408, -7.754], [-0.002, 9.64, -7.723], [3.889, 4.118, -7.776], [-3.898, 5.566, -5.876], [0.005, 0.023, -5.85], [0.036, 5.556, -5.9], [3.94, 5.546, -5.86], [1.994, 6.933, -5.867], [-1.941, 6.923, -5.873], [5.904, 6.959, -5.888], [-5.877, 6.936, -5.901], [-1.96, 8.317, -3.921], [1.96, 2.772, -3.921], [1.96, 8.317, -3.921], [-1.96, 2.772, -3.921], [-3.921, 4.158, -3.921], [0.0, 9.703, -3.921], [0.0, 4.158, -3.921], [3.921, 4.158, -3.921], [0.0, 0.0, -1.96], [3.921, 5.545, -1.96], [-3.921, 5.545, -1.96], [0.0, 5.545, -1.96], [-1.96, 6.931, -1.96], [-5.881, 6.931, -1.96], [1.96, 6.931, -1.96], [5.881, 6.931, -1.96], [1.96, 2.772, 0.0], [-1.96, 2.772, 0.0], [-1.96, 8.317, 0.0], [1.96, 8.317, 0.0], [0.0, 9.703, 0.0], [3.921, 4.158, 0.0], [-3.921, 4.158, 0.0], [0.0, 4.158, 0.0], [3.921, 5.545, 1.96], [0.0, 5.545, 1.96], [-7.841, 5.545, 1.96], [-3.921, 5.545, 1.96], [-5.881, 6.931, 1.96], [5.881, 6.931, 1.96], [-1.96, 6.931, 1.96], [1.96, 6.931, 1.96], [-1.96, 2.772, 3.921], [1.96, 8.317, 3.921], [1.96, 2.772, 3.921], [-1.96, 8.317, 3.921], [3.921, 4.158, 3.921], [0.0, 4.158, 3.921], [0.0, 9.703, 3.921], [-3.921, 4.158, 3.921], [0.024, 5.571, 5.853], [-3.894, 5.548, 5.871], [3.951, 5.581, 5.863], [0.046, 0.024, 5.902], [5.908, 6.939, 5.886], [1.976, 6.954, 5.908], [-5.835, 6.941, 5.878], [-1.925, 6.955, 5.871], [0.03, 4.101, 7.729], [-3.928, 4.166, 7.828], [2.051, 2.854, 7.785], [4.009, 4.193, 7.803], [-1.954, 2.81, 7.828], [1.964, 8.319, 7.908], [0.11, 9.82, 7.936], [-1.838, 8.425, 7.773], [0.001, 5.397, 9.684], [4.013, 5.614, 9.726], [-3.865, 5.706, 9.655], [-1.852, 6.891, 9.561], [-1.879, 1.472, 9.807], [1.928, 6.81, 9.812], [2.136, 1.712, 9.848], [0.205, 0.253, 9.862], [-4.268, 4.301, 11.606], [-1.406, 8.284, 11.622], [-0.172, 4.439, 11.957], [4.122, 4.961, 12.029], [-2.037, 1.987, 12.175], [-7.272, 5.446, 12.176], [2.307, 2.519, 12.211], [1.565, 7.132, 12.194], [-2.887, 6.302, 12.129], [0.162, 2.265, 13.611], [-2.428, 4.122, 13.605], [1.932, 4.796, 13.624], [-3.265, 8.448, 13.611], [-5.074, 5.928, 13.646], [3.684, 7.192, 13.731], [1.053, 9.058, 13.766], [-0.65, 6.615, 13.639], [6.286, 5.383, 13.722], [-1.114, 8.764, 14.388], [-4.615, 3.813, 14.382], [-2.891, 6.309, 14.374], [-7.218, 5.695, 14.448], [-0.232, 4.438, 14.395], [4.098, 5.04, 14.438], [-1.988, 1.983, 14.433], [1.492, 6.901, 14.45], [3.203, 3.783, 15.326], [1.518, 1.404, 15.357], [-0.26, 9.995, 15.454], [-1.99, 7.537, 15.383], [-3.744, 5.058, 15.386], [-1.104, 3.214, 15.415], [2.377, 8.142, 15.458], [4.984, 6.288, 15.452], [0.631, 5.668, 15.433], [-4.199, 7.245, 16.074], [1.091, 3.503, 16.083], [-3.289, 2.927, 16.135], [-1.562, 5.371, 16.098], [-5.899, 4.778, 16.148], [0.173, 7.821, 16.149], [2.803, 5.958, 16.145], [5.395, 4.122, 16.134], [-0.667, 1.079, 16.144], [4.984, 6.298, 17.907], [-1.105, 3.223, 17.899], [0.628, 5.674, 17.902], [-0.241, 9.997, 17.913], [1.501, 1.374, 17.901], [3.239, 3.833, 17.898], [2.368, 8.149, 17.911], [-3.733, 5.078, 17.901], [-1.997, 7.529, 17.902], [-0.678, 1.069, 18.614], [1.069, 3.525, 18.609], [2.805, 5.991, 18.613], [-5.905, 4.762, 18.618], [-4.171, 7.229, 18.608], [5.421, 4.142, 18.609], [-3.288, 2.919, 18.606], [-1.548, 5.377, 18.603], [0.186, 7.836, 18.613], [-1.984, 1.995, 19.66], [-0.241, 4.454, 19.668], [1.497, 6.916, 19.666], [-7.213, 5.689, 19.67], [2.371, 2.606, 19.664], [4.115, 5.066, 19.661], [-4.596, 3.841, 19.663], [-2.858, 6.304, 19.667], [-1.115, 8.764, 19.664], [6.291, 5.381, 20.358], [0.195, 2.302, 20.358], [1.936, 4.763, 20.355], [1.066, 9.074, 20.363], [-5.032, 5.994, 20.36], [-3.29, 8.46, 20.357], [3.679, 7.228, 20.354], [-2.421, 4.149, 20.357], [-0.682, 6.611, 20.358], [-1.982, 1.993, 22.155], [-0.238, 4.458, 22.153], [1.507, 6.921, 22.156], [-7.211, 5.69, 22.155], [2.373, 2.609, 22.154], [4.116, 5.076, 22.155], [-4.595, 3.841, 22.152], [-2.854, 6.307, 22.154], [-1.111, 8.77, 22.155], [6.296, 5.383, 22.842], [0.196, 2.304, 22.843], [1.939, 4.766, 22.843], [1.067, 9.078, 22.844], [-5.03, 5.998, 22.846], [-3.288, 8.464, 22.844], [3.682, 7.232, 22.842], [-2.417, 4.151, 22.844], [-0.675, 6.616, 22.843], [-0.674, 1.072, 23.897], [1.068, 3.536, 23.899], [2.812, 6.0, 23.898], [-5.901, 4.767, 23.894], [-4.158, 7.232, 23.9], [5.425, 4.152, 23.896], [-3.287, 2.92, 23.897], [-1.544, 5.384, 23.898], [0.198, 7.849, 23.896], [4.991, 6.309, 24.586], [-1.11, 3.225, 24.586], [0.635, 5.694, 24.587], [-0.239, 10.006, 24.588], [1.501, 1.378, 24.584], [3.248, 3.846, 24.587], [2.377, 8.158, 24.588], [-3.723, 5.074, 24.586], [-1.979, 7.542, 24.587], [5.428, 4.155, 26.384], [-0.673, 1.073, 26.388], [1.074, 3.538, 26.381], [0.198, 7.852, 26.382], [-5.9, 4.767, 26.378], [-4.155, 7.232, 26.382], [2.814, 6.001, 26.382], [-3.283, 2.921, 26.384], [-1.545, 5.387, 26.384], [-0.238, 10.007, 27.079], [1.507, 1.382, 27.073], [3.248, 3.846, 27.07], [2.38, 8.156, 27.075], [-3.722, 5.078, 27.076], [-1.979, 7.543, 27.073], [4.991, 6.308, 27.085], [-1.105, 3.232, 27.075], [0.636, 5.695, 27.07], [6.29, 5.391, 28.132], [0.204, 2.31, 28.127], [1.94, 4.772, 28.126], [1.068, 9.08, 28.128], [-5.028, 6.003, 28.126], [-3.288, 8.465, 28.129], [3.692, 7.226, 28.131], [-2.412, 4.161, 28.13], [-0.667, 6.62, 28.133], [-1.118, 8.777, 28.839], [-7.206, 5.697, 28.833], [2.381, 2.619, 28.833], [1.51, 6.919, 28.838], [-4.588, 3.841, 28.833], [-2.85, 6.315, 28.837], [4.113, 5.071, 28.842], [-1.979, 2.003, 28.843], [-0.23, 4.465, 28.834]]}}, {"contact_face": "(001)", "contact_strains_percent": [2.3, -3.5], "area_angstrom2": 87.0, "formula": "B90Ge53Si55W90", "electron_barrier_eV": 0.59, "hole_barrier_eV": 0.44, "interface_energy_J_per_m2": 1.61, "k_mesh": [4, 2, 1], "largest_force_eV_per_angstrom": 0.064, "relaxation_settled": true, "thickest_mixed_layer_angstrom": 0.0, "contact_atoms": 180, "contact_atoms_over_3.6_angstrom_from_the_semiconductors": 139, "structure_from_the_learned_potential": {"lattice_angstrom": [[3.921, 5.545, 0.0], [-11.762, 5.545, 0.0], [-2.413, -0.524, 47.453]], "species": ["W", "W", "W", "W", "W", "W", "W", "W", "W", "B", "B", "B", "B", "B", "B", "B", "B", "B", "B", "B", "B", "B", "B", "B", "B", "B", "B", "W", "W", "W", "W", "W", "W", "W", "W", "W", "Si", "Si", "Si", "Ge", "Si", "Si", "Ge", "Ge", "Ge", "Ge", "Ge", "Si", "Si", "Ge", "Si", "Ge", "Ge", "Si", "Si", "Ge", "Si", "Si", "Ge", "Ge", "Si", "Ge", "Si", "Si", "Si", "Si", "Ge", "Ge", "Ge", "Ge", "Si", "Si", "Si", "Si", "Ge", "Ge", "Ge", "Ge", "Si", "Si", "Si", "Si", "Ge", "Ge", "Ge", "Ge", "Si", "Si", "Si", "Si", "Ge", "Ge", "Ge", "Ge", "Si", "Si", "Si", "Si", "Ge", "Ge", "Ge", "Ge", "Si", "Si", "Si", "Si", "Ge", "Ge", "Ge", "Ge", "Si", "Si", "Si", "Si", "Ge", "Ge", "Ge", "Ge", "Ge", "Si", "Si", "Ge", "Si", "Ge", "Ge", "Si", "Ge", "Si", "Ge", "Si", "Ge", "Si", "Si", "Ge", "Si", "Ge", "Ge", "Si", "Si", "Ge", "Ge", "Si", "Si", "Si", "W", "W", "W", "W", "W", "W", "W", "W", "W", "B", "B", "B", "B", "B", "B", "B", "B", "B", "B", "B", "B", "B", "B", "B", "B", "B", "B", "W", "W", "W", "W", "W", "W", "W", "W", "W", "W", "W", "W", "W", "W", "W", "W", "W", "W", "B", "B", "B", "B", "B", "B", "B", "B", "B", "B", "B", "B", "B", "B", "B", "B", "B", "B", "W", "W", "W", "W", "W", "W", "W", "W", "W", "W", "W", "W", "W", "W", "W", "W", "W", "W", "B", "B", "B", "B", "B", "B", "B", "B", "B", "B", "B", "B", "B", "B", "B", "B", "B", "B", "W", "W", "W", "W", "W", "W", "W", "W", "W", "W", "W", "W", "W", "W", "W", "W", "W", "W", "B", "B", "B", "B", "B", "B", "B", "B", "B", "B", "B", "B", "B", "B", "B", "B", "B", "B", "W", "W", "W", "W", "W", "W", "W", "W", "W"], "cartesian_positions_angstrom": [[-3.621, 7.174, -16.454], [2.471, 5.95, -16.454], [-10.185, 5.352, -16.454], [-0.598, 6.577, -16.452], [-1.024, 3.493, -16.451], [-6.699, 7.814, -16.442], [-7.109, 4.711, -16.436], [-9.733, 8.435, -16.407], [-4.073, 4.094, -16.401], [-4.943, 9.037, -15.728], [0.285, 1.664, -15.726], [-2.332, 5.319, -15.716], [-5.39, 5.94, -15.712], [-8.417, 6.58, -15.707], [-2.768, 2.276, -15.704], [0.72, 4.707, -15.701], [-7.993, 9.663, -15.676], [-5.813, 2.872, -15.672], [-1.233, 1.968, -14.744], [-0.816, 5.019, -14.739], [-9.941, 6.896, -14.731], [-3.867, 5.63, -14.718], [-6.455, 9.365, -14.696], [-3.427, 8.708, -14.692], [-6.905, 6.265, -14.651], [2.23, 4.42, -14.634], [-4.274, 2.569, -14.628], [0.94, 6.267, -14.047], [-5.18, 7.486, -14.033], [-8.621, 5.035, -14.005], [0.06, 0.149, -13.96], [-2.116, 6.859, -13.958], [-8.218, 8.155, -13.926], [-5.6, 4.376, -13.89], [0.478, 3.16, -13.879], [-2.516, 3.809, -13.865], [-9.85, 6.682, -12.569], [-3.948, 5.876, -12.55], [-1.41, 1.863, -12.448], [-0.612, 5.12, -12.324], [-2.113, 8.199, -11.796], [-7.765, 4.282, -11.747], [-7.737, 9.888, -11.736], [-5.835, 8.31, -11.713], [-3.815, 3.646, -11.559], [1.747, 3.342, -11.528], [-1.926, 1.412, -10.0], [-0.007, 5.549, -9.955], [-3.892, 5.517, -9.874], [-9.811, 6.915, -9.798], [-7.81, 5.56, -9.791], [-5.853, 6.905, -9.719], [-1.962, 6.936, -9.726], [-7.853, 11.097, -9.692], [-1.953, 2.759, -7.965], [-0.004, 4.175, -7.938], [1.951, 2.779, -7.848], [-5.854, 8.305, -7.796], [-3.905, 4.153, -7.863], [-7.841, 4.178, -7.822], [-5.883, 2.792, -7.809], [-7.828, 9.669, -7.788], [-7.846, 5.558, -5.868], [-3.904, 5.531, -5.892], [-0.011, 0.007, -5.868], [0.006, 5.533, -5.924], [-5.865, 6.915, -5.856], [-1.949, 6.927, -5.872], [-9.812, 6.937, -5.884], [-1.962, 1.407, -5.934], [-5.881, 8.317, -3.921], [-5.881, 2.772, -3.921], [1.96, 2.772, -3.921], [-1.96, 2.772, -3.921], [-7.841, 4.158, -3.921], [-3.921, 4.158, -3.921], [-7.841, 9.703, -3.921], [0.0, 4.158, -3.921], [-7.841, 5.545, -1.96], [-3.921, 5.545, -1.96], [0.0, 0.0, -1.96], [0.0, 5.545, -1.96], [-5.881, 6.931, -1.96], [-1.96, 6.931, -1.96], [-9.802, 6.931, -1.96], [-1.96, 1.386, -1.96], [-5.881, 8.317, 0.0], [-5.881, 2.772, 0.0], [1.96, 2.772, 0.0], [-1.96, 2.772, 0.0], [-7.841, 4.158, 0.0], [-3.921, 4.158, 0.0], [-7.841, 9.703, 0.0], [0.0, 4.158, 0.0], [-7.841, 5.545, 1.96], [-3.921, 5.545, 1.96], [0.0, 0.0, 1.96], [0.0, 5.545, 1.96], [-5.881, 6.931, 1.96], [-1.96, 6.931, 1.96], [-9.802, 6.931, 1.96], [-1.96, 1.386, 1.96], [-5.881, 8.317, 3.921], [-5.881, 2.772, 3.921], [1.96, 2.772, 3.921], [-1.96, 2.772, 3.921], [-7.841, 4.158, 3.921], [-3.921, 4.158, 3.921], [-7.841, 9.703, 3.921], [0.0, 4.158, 3.921], [-7.826, 5.513, 5.918], [-3.931, 5.521, 5.927], [-0.007, 0.027, 5.852], [-0.027, 5.558, 5.861], [-5.88, 6.918, 5.864], [-1.982, 6.944, 5.936], [-9.782, 6.915, 5.862], [-1.982, 1.39, 5.876], [-0.012, 4.126, 7.772], [-5.905, 8.346, 7.78], [-9.793, 8.335, 7.78], [-7.854, 9.739, 7.799], [-1.987, 2.769, 7.837], [-7.836, 4.111, 7.909], [-3.947, 4.144, 7.936], [-1.964, 8.258, 7.992], [-5.923, 6.91, 9.65], [-0.018, 5.475, 9.727], [-9.786, 6.971, 9.719], [-11.73, 5.601, 9.739], [-2.002, 1.366, 9.796], [-7.872, 5.564, 9.841], [-3.988, 5.522, 9.939], [-1.947, 6.861, 10.012], [-2.033, 3.013, 11.674], [-7.788, 9.78, 11.679], [0.105, 4.148, 11.73], [-6.206, 7.971, 11.774], [-9.729, 8.21, 11.779], [-4.522, 4.796, 12.262], [-7.905, 5.43, 12.32], [-1.354, 7.202, 12.45], [-4.023, 7.86, 12.456], [1.894, 6.428, 12.605], [-3.444, 2.964, 13.855], [-5.636, 9.703, 13.914], [-6.062, 6.636, 13.92], [-6.442, 3.607, 13.929], [-0.404, 2.392, 13.942], [0.036, 5.476, 13.98], [-9.115, 7.248, 13.999], [3.109, 4.799, 14.03], [-3.01, 6.087, 14.022], [-10.852, 6.05, 14.641], [-1.706, 4.211, 14.646], [-7.379, 8.475, 14.677], [-4.306, 7.911, 14.678], [1.361, 3.583, 14.711], [-7.813, 5.419, 14.72], [-4.731, 4.825, 14.74], [-2.119, 1.127, 14.744], [-1.236, 7.298, 14.747], [-5.844, 8.192, 15.671], [-0.168, 3.898, 15.694], [-3.207, 4.499, 15.699], [-0.593, 0.815, 15.714], [-9.334, 5.724, 15.707], [-2.774, 7.608, 15.723], [-8.885, 8.798, 15.723], [-6.267, 5.118, 15.726], [0.274, 6.995, 15.734], [-1.91, 2.675, 16.417], [-8.017, 3.883, 16.413], [-7.131, 10.034, 16.438], [-4.533, 6.372, 16.446], [-7.563, 6.951, 16.446], [1.13, 2.041, 16.45], [-4.95, 3.285, 16.449], [-1.467, 5.739, 16.461], [1.56, 5.13, 16.466], [-0.605, 0.808, 18.238], [-8.88, 8.816, 18.236], [-9.313, 5.734, 18.237], [0.27, 6.976, 18.242], [-0.17, 3.888, 18.24], [-2.784, 7.591, 18.24], [-3.213, 4.508, 18.241], [-5.829, 8.203, 18.235], [-6.267, 5.12, 18.239], [-1.91, 2.659, 18.953], [1.573, 5.12, 18.954], [1.139, 2.038, 18.951], [-4.959, 3.276, 18.955], [-1.474, 5.742, 18.955], [-8.009, 3.89, 18.95], [-4.526, 6.354, 18.952], [-7.138, 10.05, 18.949], [-7.572, 6.969, 18.951], [-2.127, 1.118, 19.988], [1.357, 3.58, 19.985], [-10.84, 6.044, 19.984], [-1.257, 7.28, 19.987], [-1.692, 4.198, 19.989], [-4.307, 7.895, 19.986], [-4.741, 4.814, 19.986], [-7.355, 8.51, 19.983], [-7.792, 5.429, 19.986], [-0.385, 2.347, 20.7], [3.1, 4.811, 20.698], [-9.097, 7.276, 20.698], [-3.434, 2.965, 20.703], [0.051, 5.429, 20.701], [-6.485, 3.581, 20.701], [-3.0, 6.046, 20.7], [-5.614, 9.74, 20.699], [-6.049, 6.661, 20.699], [-1.694, 4.199, 22.499], [-2.129, 1.118, 22.499], [1.356, 3.582, 22.498], [-4.744, 4.815, 22.499], [-1.258, 7.279, 22.499], [-7.793, 5.431, 22.499], [-4.308, 7.895, 22.499], [-10.842, 6.046, 22.499], [-7.357, 8.51, 22.499], [-3.436, 2.966, 23.212], [0.049, 5.43, 23.211], [-0.386, 2.35, 23.211], [-6.486, 3.582, 23.212], [-3.001, 6.046, 23.211], [-5.615, 9.742, 23.212], [-6.051, 6.663, 23.212], [3.099, 4.814, 23.211], [-9.1, 7.278, 23.212], [-1.91, 2.659, 24.244], [1.576, 5.123, 24.244], [1.14, 2.042, 24.244], [-4.96, 3.275, 24.244], [-1.475, 5.739, 24.245], [-8.01, 3.891, 24.245], [-4.525, 6.356, 24.245], [-7.138, 10.051, 24.245], [-7.574, 6.971, 24.245], [-3.218, 4.507, 24.959], [0.267, 6.971, 24.959], [-0.168, 3.891, 24.959], [-6.268, 5.123, 24.959], [-2.783, 7.587, 24.959], [-9.317, 5.739, 24.96], [-5.832, 8.203, 24.96], [-0.604, 0.81, 24.959], [-8.881, 8.819, 24.96], [-1.909, 2.659, 26.756], [1.576, 5.123, 26.758], [1.14, 2.042, 26.759], [-4.961, 3.275, 26.756], [-1.474, 5.739, 26.758], [-8.009, 3.891, 26.759], [-4.524, 6.355, 26.758], [-7.137, 10.052, 26.76], [-7.573, 6.971, 26.761], [-3.217, 4.506, 27.469], [0.267, 6.973, 27.469], [-0.167, 3.891, 27.467], [-6.267, 5.122, 27.469], [-2.783, 7.587, 27.468], [-9.316, 5.738, 27.473], [-5.831, 8.204, 27.472], [-0.603, 0.811, 27.469], [-8.88, 8.818, 27.472], [-3.435, 2.967, 28.5], [0.052, 5.434, 28.501], [-0.385, 2.352, 28.504], [-6.485, 3.582, 28.505], [-3.001, 6.044, 28.502], [-5.612, 9.744, 28.506], [-6.046, 6.663, 28.503], [3.098, 4.814, 28.503], [-9.098, 7.277, 28.506], [-1.687, 4.196, 29.218], [-2.126, 1.122, 29.218], [1.354, 3.581, 29.22], [-4.743, 4.81, 29.218], [-1.261, 7.28, 29.218], [-7.787, 5.428, 29.222], [-4.303, 7.895, 29.222], [-10.843, 6.047, 29.221], [-7.355, 8.51, 29.223]]}, "structure_relaxed_in_r2scan": {"lattice_angstrom": [[3.921, 5.545, 0.0], [-11.762, 5.545, 0.0], [-2.411, -0.525, 47.43]], "species": ["W", "W", "W", "W", "W", "W", "W", "W", "W", "B", "B", "B", "B", "B", "B", "B", "B", "B", "B", "B", "B", "B", "B", "B", "B", "B", "B", "W", "W", "W", "W", "W", "W", "W", "W", "W", "Si", "Si", "Si", "Ge", "Si", "Si", "Ge", "Ge", "Ge", "Ge", "Ge", "Si", "Si", "Ge", "Si", "Ge", "Ge", "Si", "Si", "Ge", "Si", "Si", "Ge", "Ge", "Si", "Ge", "Si", "Si", "Si", "Si", "Ge", "Ge", "Ge", "Ge", "Si", "Si", "Si", "Si", "Ge", "Ge", "Ge", "Ge", "Si", "Si", "Si", "Si", "Ge", "Ge", "Ge", "Ge", "Si", "Si", "Si", "Si", "Ge", "Ge", "Ge", "Ge", "Si", "Si", "Si", "Si", "Ge", "Ge", "Ge", "Ge", "Si", "Si", "Si", "Si", "Ge", "Ge", "Ge", "Ge", "Si", "Si", "Si", "Si", "Ge", "Ge", "Ge", "Ge", "Ge", "Si", "Si", "Ge", "Si", "Ge", "Ge", "Si", "Ge", "Si", "Ge", "Si", "Ge", "Si", "Si", "Ge", "Si", "Ge", "Ge", "Si", "Si", "Ge", "Ge", "Si", "Si", "Si", "W", "W", "W", "W", "W", "W", "W", "W", "W", "B", "B", "B", "B", "B", "B", "B", "B", "B", "B", "B", "B", "B", "B", "B", "B", "B", "B", "W", "W", "W", "W", "W", "W", "W", "W", "W", "W", "W", "W", "W", "W", "W", "W", "W", "W", "B", "B", "B", "B", "B", "B", "B", "B", "B", "B", "B", "B", "B", "B", "B", "B", "B", "B", "W", "W", "W", "W", "W", "W", "W", "W", "W", "W", "W", "W", "W", "W", "W", "W", "W", "W", "B", "B", "B", "B", "B", "B", "B", "B", "B", "B", "B", "B", "B", "B", "B", "B", "B", "B", "W", "W", "W", "W", "W", "W", "W", "W", "W", "W", "W", "W", "W", "W", "W", "W", "W", "W", "B", "B", "B", "B", "B", "B", "B", "B", "B", "B", "B", "B", "B", "B", "B", "B", "B", "B", "W", "W", "W", "W", "W", "W", "W", "W", "W"], "cartesian_positions_angstrom": [[-3.613, 7.176, -16.464], [2.469, 5.945, -16.455], [-10.195, 5.356, -16.469], [-0.601, 6.592, -16.454], [-1.024, 3.494, -16.48], [-6.704, 7.814, -16.465], [-7.108, 4.72, -16.46], [-9.742, 8.436, -16.422], [-4.068, 4.099, -16.416], [-4.944, 9.042, -15.763], [0.279, 1.662, -15.732], [-2.329, 5.326, -15.726], [-5.395, 5.954, -15.708], [-8.416, 6.574, -15.71], [-2.763, 2.289, -15.705], [0.712, 4.7, -15.7], [-7.995, 9.665, -15.681], [-5.813, 2.875, -15.668], [-1.223, 1.962, -14.749], [-0.83, 5.025, -14.759], [-9.948, 6.889, -14.74], [-3.865, 5.646, -14.729], [-6.452, 9.368, -14.716], [-3.43, 8.712, -14.716], [-6.906, 6.269, -14.696], [2.22, 4.416, -14.659], [-4.268, 2.577, -14.654], [0.941, 6.269, -14.061], [-5.196, 7.507, -14.071], [-8.613, 5.032, -14.045], [0.053, 0.119, -13.959], [-2.104, 6.881, -13.95], [-8.212, 8.151, -13.981], [-5.599, 4.386, -13.944], [0.474, 3.16, -13.867], [-2.52, 3.811, -13.864], [-9.821, 6.665, -12.573], [-3.99, 5.919, -12.558], [-1.423, 1.838, -12.431], [-0.596, 5.153, -12.312], [-2.111, 8.208, -11.77], [-7.8, 4.262, -11.743], [-7.771, 9.843, -11.732], [-5.826, 8.302, -11.684], [-3.81, 3.719, -11.54], [1.691, 3.295, -11.479], [-1.909, 1.402, -9.985], [-0.023, 5.579, -9.933], [-3.896, 5.518, -9.807], [-9.816, 6.891, -9.771], [-7.812, 5.54, -9.792], [-5.864, 6.896, -9.709], [-1.971, 6.972, -9.715], [-7.855, 11.054, -9.697], [-1.946, 2.754, -7.942], [-0.006, 4.175, -7.931], [1.942, 2.77, -7.83], [-5.855, 8.294, -7.788], [-3.894, 4.147, -7.83], [-7.855, 4.18, -7.816], [-5.892, 2.811, -7.79], [-7.83, 9.65, -7.787], [-7.848, 5.557, -5.867], [-3.905, 5.538, -5.874], [-0.009, -0.007, -5.87], [0.003, 5.537, -5.92], [-5.87, 6.915, -5.85], [-1.952, 6.932, -5.869], [-9.816, 6.929, -5.872], [-1.956, 1.397, -5.927], [-5.881, 8.317, -3.921], [-5.881, 2.772, -3.921], [1.96, 2.772, -3.921], [-1.96, 2.772, -3.921], [-7.841, 4.158, -3.921], [-3.921, 4.158, -3.921], [-7.841, 9.703, -3.921], [0.0, 4.158, -3.921], [-7.841, 5.545, -1.96], [-3.921, 5.545, -1.96], [0.0, 0.0, -1.96], [0.0, 5.545, -1.96], [-5.881, 6.931, -1.96], [-1.96, 6.931, -1.96], [-9.802, 6.931, -1.96], [-1.96, 1.386, -1.96], [-5.881, 8.317, 0.0], [-5.881, 2.772, 0.0], [1.96, 2.772, 0.0], [-1.96, 2.772, 0.0], [-7.841, 4.158, 0.0], [-3.921, 4.158, 0.0], [-7.841, 9.703, 0.0], [0.0, 4.158, 0.0], [-7.841, 5.545, 1.96], [-3.921, 5.545, 1.96], [0.0, 0.0, 1.96], [0.0, 5.545, 1.96], [-5.881, 6.931, 1.96], [-1.96, 6.931, 1.96], [-9.802, 6.931, 1.96], [-1.96, 1.386, 1.96], [-5.881, 8.317, 3.921], [-5.881, 2.772, 3.921], [1.96, 2.772, 3.921], [-1.96, 2.772, 3.921], [-7.841, 4.158, 3.921], [-3.921, 4.158, 3.921], [-7.841, 9.703, 3.921], [0.0, 4.158, 3.921], [-7.828, 5.514, 5.926], [-3.936, 5.523, 5.924], [-0.001, 0.024, 5.855], [-0.026, 5.545, 5.863], [-5.882, 6.925, 5.868], [-1.98, 6.939, 5.934], [-9.779, 6.92, 5.863], [-1.982, 1.378, 5.859], [-0.018, 4.112, 7.77], [-5.91, 8.359, 7.775], [-9.789, 8.341, 7.775], [-7.855, 9.754, 7.808], [-1.997, 2.755, 7.809], [-7.838, 4.114, 7.928], [-3.954, 4.133, 7.922], [-1.973, 8.254, 7.981], [-5.922, 6.928, 9.647], [-0.026, 5.441, 9.73], [-9.781, 7.005, 9.723], [-11.713, 5.616, 9.751], [-2.009, 1.354, 9.762], [-7.874, 5.593, 9.84], [-3.997, 5.519, 9.914], [-1.947, 6.858, 10.013], [-2.054, 2.965, 11.638], [-7.743, 9.791, 11.696], [0.12, 4.123, 11.725], [-6.097, 7.997, 11.766], [-9.672, 8.24, 11.763], [-4.516, 4.802, 12.25], [-7.923, 5.468, 12.33], [-1.328, 7.211, 12.438], [-3.87, 7.864, 12.338], [1.937, 6.423, 12.616], [-3.43, 2.957, 13.865], [-5.649, 9.726, 13.935], [-6.076, 6.67, 13.939], [-6.42, 3.616, 13.924], [-0.395, 2.388, 14.011], [0.046, 5.444, 13.983], [-9.128, 7.273, 14.03], [3.127, 4.809, 14.071], [-3.004, 6.078, 14.01], [-10.839, 6.064, 14.692], [-1.702, 4.207, 14.666], [-7.373, 8.485, 14.692], [-4.299, 7.921, 14.663], [1.375, 3.588, 14.728], [-7.818, 5.436, 14.746], [-4.733, 4.839, 14.748], [-2.121, 1.125, 14.758], [-1.22, 7.289, 14.744], [-5.839, 8.202, 15.67], [-0.166, 3.91, 15.7], [-3.214, 4.5, 15.694], [-0.59, 0.814, 15.726], [-9.327, 5.734, 15.71], [-2.776, 7.608, 15.713], [-8.884, 8.804, 15.747], [-6.268, 5.129, 15.733], [0.27, 6.995, 15.74], [-1.908, 2.672, 16.436], [-8.005, 3.881, 16.422], [-7.124, 10.047, 16.45], [-4.54, 6.386, 16.441], [-7.555, 6.964, 16.456], [1.126, 2.053, 16.467], [-4.958, 3.286, 16.464], [-1.469, 5.742, 16.454], [1.556, 5.135, 16.484], [-0.605, 0.809, 18.239], [-8.875, 8.818, 18.236], [-9.316, 5.742, 18.231], [0.265, 6.982, 18.24], [-0.173, 3.891, 18.242], [-2.786, 7.598, 18.236], [-3.221, 4.521, 18.231], [-5.826, 8.207, 18.238], [-6.265, 5.126, 18.235], [-1.917, 2.665, 18.942], [1.572, 5.126, 18.946], [1.141, 2.043, 18.939], [-4.96, 3.284, 18.941], [-1.478, 5.749, 18.941], [-8.007, 3.894, 18.933], [-4.526, 6.361, 18.937], [-7.135, 10.052, 18.938], [-7.57, 6.972, 18.94], [-2.13, 1.124, 19.992], [1.356, 3.586, 19.991], [-10.84, 6.05, 19.99], [-1.26, 7.287, 19.99], [-1.699, 4.206, 19.99], [-4.304, 7.901, 19.99], [-4.744, 4.822, 19.99], [-7.356, 8.514, 19.989], [-7.79, 5.434, 19.991], [-0.382, 2.352, 20.686], [3.1, 4.818, 20.688], [-9.099, 7.28, 20.688], [-3.44, 2.975, 20.689], [0.047, 5.438, 20.688], [-6.485, 3.588, 20.69], [-3.002, 6.053, 20.688], [-5.612, 9.746, 20.683], [-6.05, 6.67, 20.688], [-1.694, 4.202, 22.493], [-2.129, 1.12, 22.494], [1.355, 3.587, 22.494], [-4.745, 4.822, 22.494], [-1.259, 7.281, 22.492], [-7.789, 5.436, 22.495], [-4.307, 7.901, 22.493], [-10.842, 6.051, 22.493], [-7.358, 8.516, 22.496], [-3.437, 2.971, 23.189], [0.049, 5.434, 23.189], [-0.386, 2.353, 23.19], [-6.486, 3.588, 23.19], [-3.0, 6.051, 23.19], [-5.614, 9.748, 23.193], [-6.05, 6.668, 23.191], [3.098, 4.818, 23.191], [-9.099, 7.282, 23.192], [-1.912, 2.662, 24.239], [1.575, 5.125, 24.238], [1.139, 2.046, 24.239], [-4.961, 3.279, 24.24], [-1.476, 5.743, 24.24], [-8.011, 3.896, 24.242], [-4.526, 6.36, 24.24], [-7.14, 10.056, 24.238], [-7.573, 6.975, 24.24], [-3.219, 4.511, 24.935], [0.267, 6.974, 24.934], [-0.168, 3.893, 24.936], [-6.266, 5.128, 24.936], [-2.785, 7.594, 24.935], [-9.317, 5.743, 24.937], [-5.833, 8.207, 24.934], [-0.606, 0.813, 24.936], [-8.879, 8.821, 24.935], [-1.913, 2.661, 26.737], [1.575, 5.126, 26.738], [1.14, 2.046, 26.748], [-4.957, 3.276, 26.739], [-1.476, 5.743, 26.74], [-8.012, 3.894, 26.748], [-4.526, 6.36, 26.74], [-7.138, 10.058, 26.744], [-7.577, 6.974, 26.743], [-3.219, 4.509, 27.437], [0.266, 6.975, 27.436], [-0.171, 3.893, 27.436], [-6.267, 5.125, 27.441], [-2.78, 7.591, 27.438], [-9.317, 5.742, 27.44], [-5.832, 8.206, 27.442], [-0.603, 0.814, 27.44], [-8.881, 8.823, 27.441], [-3.436, 2.97, 28.487], [0.049, 5.438, 28.486], [-0.394, 2.358, 28.493], [-6.479, 3.582, 28.493], [-3.002, 6.047, 28.486], [-5.613, 9.747, 28.493], [-6.045, 6.666, 28.49], [3.095, 4.818, 28.49], [-9.1, 7.281, 28.492], [-1.691, 4.21, 29.188], [-2.131, 1.124, 29.186], [1.346, 3.589, 29.192], [-4.742, 4.814, 29.191], [-1.26, 7.273, 29.191], [-7.789, 5.435, 29.195], [-4.299, 7.898, 29.192], [-10.844, 6.05, 29.196], [-7.356, 8.512, 29.197]]}}, {"contact_face": "(001)", "contact_strains_percent": [4.3, -3.2], "area_angstrom2": 108.7, "formula": "B110Ge70Si72W110", "electron_barrier_eV": 0.43, "hole_barrier_eV": 0.6, "interface_energy_J_per_m2": 1.72, "k_mesh": [4, 2, 1], "largest_force_eV_per_angstrom": 0.1, "relaxation_settled": true, "thickest_mixed_layer_angstrom": 0.0, "contact_atoms": 220, "contact_atoms_over_3.6_angstrom_from_the_semiconductors": 165, "structure_from_the_learned_potential": {"lattice_angstrom": [[-7.841, 5.545, 0.0], [-3.921, -11.089, 0.0], [1.868, -8.197, 48.768]], "species": ["W", "W", "W", "W", "W", "W", "W", "W", "W", "W", "W", "B", "B", "B", "B", "B", "B", "B", "B", "B", "B", "B", "B", "B", "B", "B", "B", "B", "B", "B", "B", "B", "B", "W", "W", "W", "W", "W", "W", "W", "W", "W", "W", "W", "Si", "Si", "Si", "Si", "Si", "Ge", "Ge", "Ge", "Ge", "Si", "Ge", "Si", "Ge", "Ge", "Ge", "Si", "Si", "Si", "Ge", "Si", "Ge", "Si", "Ge", "Si", "Si", "Ge", "Ge", "Si", "Si", "Ge", "Ge", "Si", "Si", "Si", "Si", "Si", "Ge", "Ge", "Ge", "Ge", "Ge", "Si", "Si", "Si", "Si", "Si", "Ge", "Ge", "Ge", "Ge", "Ge", "Si", "Si", "Si", "Si", "Si", "Ge", "Ge", "Ge", "Ge", "Ge", "Si", "Si", "Si", "Si", "Si", "Ge", "Ge", "Ge", "Ge", "Ge", "Si", "Si", "Si", "Si", "Si", "Ge", "Ge", "Ge", "Ge", "Ge", "Si", "Si", "Si", "Si", "Si", "Ge", "Ge", "Ge", "Ge", "Ge", "Si", "Si", "Si", "Si", "Si", "Ge", "Ge", "Ge", "Ge", "Ge", "Ge", "Ge", "Ge", "Ge", "Si", "Si", "Ge", "Si", "Si", "Si", "Ge", "Si", "Si", "Si", "Ge", "Si", "Ge", "Ge", "Ge", "Si", "Ge", "Si", "Si", "Si", "Ge", "Ge", "Ge", "Ge", "Si", "Si", "Ge", "Si", "Ge", "Ge", "Ge", "Ge", "Si", "Si", "Si", "Si", "Si", "W", "W", "W", "W", "W", "W", "W", "W", "W", "W", "W", "B", "B", "B", "B", "B", "B", "B", "B", "B", "B", "B", "B", "B", "B", "B", "B", "B", "B", "B", "B", "B", "B", "W", "W", "W", "W", "W", "W", "W", "W", "W", "W", "W", "W", "W", "W", "W", "W", "W", "W", "W", "W", "W", "W", "B", "B", "B", "B", "B", "B", "B", "B", "B", "B", "B", "B", "B", "B", "B", "B", "B", "B", "B", "B", "B", "B", "W", "W", "W", "W", "W", "W", "W", "W", "W", "W", "W", "W", "W", "W", "W", "W", "W", "W", "W", "W", "W", "W", "B", "B", "B", "B", "B", "B", "B", "B", "B", "B", "B", "B", "B", "B", "B", "B", "B", "B", "B", "B", "B", "B", "W", "W", "W", "W", "W", "W", "W", "W", "W", "W", "W", "W", "W", "W", "W", "W", "W", "W", "W", "W", "W", "W", "B", "B", "B", "B", "B", "B", "B", "B", "B", "B", "B", "B", "B", "B", "B", "B", "B", "B", "B", "B", "B", "B", "W", "W", "W", "W", "W", "W", "W", "W", "W", "W", "W"], "cartesian_positions_angstrom": [[-3.848, -9.114, -16.197], [-8.474, 2.97, -16.197], [-2.413, -0.033, -16.191], [-9.89, -6.096, -16.19], [-9.158, -1.544, -16.183], [-3.104, -4.569, -16.183], [-6.686, 0.456, -16.182], [-4.906, -2.067, -16.177], [-7.388, -4.074, -16.173], [-5.62, -6.608, -16.169], [-4.187, 2.495, -16.17], [-3.463, -6.848, -15.494], [-4.556, 0.204, -15.483], [-9.535, -3.812, -15.489], [-6.335, 2.73, -15.478], [-0.287, -0.303, -15.475], [-5.244, -4.337, -15.474], [-2.775, -2.306, -15.473], [-7.029, -1.806, -15.454], [-8.814, 0.716, -15.455], [-7.754, -6.352, -15.439], [-5.972, -8.869, -15.43], [-4.35, -5.605, -14.5], [-3.665, -1.042, -14.498], [-10.418, -2.561, -14.499], [-5.441, 1.475, -14.493], [-7.226, 3.989, -14.496], [-1.875, -3.572, -14.485], [-8.643, -5.078, -14.488], [-6.136, -3.079, -14.478], [-7.913, -0.536, -14.478], [-5.09, -10.143, -14.408], [-6.869, -7.606, -14.403], [-10.771, -4.838, -13.789], [-1.541, -1.348, -13.748], [-2.206, -5.838, -13.723], [-3.326, 1.221, -13.716], [-7.583, 1.743, -13.714], [-4.692, -7.874, -13.699], [-8.256, -2.816, -13.699], [-4.01, -3.342, -13.694], [-5.787, -0.804, -13.692], [-6.478, -5.335, -13.692], [-9.038, -7.33, -13.671], [-8.724, -4.95, -12.321], [-5.446, 1.596, -12.245], [-4.342, -5.712, -12.248], [-1.876, -3.557, -12.224], [-6.094, -3.108, -12.19], [-7.92, -0.602, -12.086], [-3.594, -0.965, -12.07], [-7.375, 4.227, -12.04], [-10.43, -2.771, -12.008], [-6.008, -8.812, -11.76], [-7.396, -6.882, -11.597], [-4.04, -5.38, -9.898], [-1.972, -4.124, -9.836], [-5.75, 1.25, -9.836], [-5.963, -3.93, -9.824], [-7.717, 5.376, -9.83], [-7.878, -5.383, -9.77], [-7.842, 0.043, -9.766], [-9.914, -4.052, -9.776], [-3.829, -0.185, -9.747], [-1.859, 1.18, -9.698], [-5.808, 2.72, -7.907], [-3.978, -6.856, -7.936], [-5.864, -8.331, -7.878], [-1.925, -2.8, -7.846], [-7.826, -6.915, -7.87], [-7.867, -1.355, -7.823], [-5.916, -2.718, -7.801], [-9.856, -2.688, -7.832], [-7.773, 4.082, -7.832], [-3.889, -1.459, -7.766], [-3.893, 0.005, -5.87], [-7.856, -5.549, -5.89], [0.017, -0.016, -5.898], [-3.94, -5.539, -5.905], [-7.835, 0.021, -5.866], [-5.902, -4.161, -5.878], [-5.85, 1.384, -5.897], [-1.96, -4.171, -5.877], [-1.935, 1.398, -5.89], [-9.812, -4.138, -5.897], [-5.881, -8.317, -3.921], [-5.881, -2.772, -3.921], [-9.802, -2.772, -3.921], [-1.96, -2.772, -3.921], [-5.881, 2.772, -3.921], [-3.921, -1.386, -3.921], [-7.841, -6.931, -3.921], [-7.841, 4.158, -3.921], [-3.921, -6.931, -3.921], [-7.841, -1.386, -3.921], [-3.921, -5.545, -1.96], [-3.921, 0.0, -1.96], [-7.841, 0.0, -1.96], [-11.762, -5.545, -1.96], [-7.841, -5.545, -1.96], [-1.96, 1.386, -1.96], [-5.881, -4.158, -1.96], [-9.802, -4.158, -1.96], [-1.96, -4.158, -1.96], [-5.881, 1.386, -1.96], [-1.96, -2.772, 0.0], [-5.881, -8.317, 0.0], [-5.881, 2.772, 0.0], [-9.802, -2.772, 0.0], [-5.881, -2.772, 0.0], [-3.921, -6.931, 0.0], [-3.921, -1.386, 0.0], [-7.841, -1.386, 0.0], [-7.841, 4.158, 0.0], [-7.841, -6.931, 0.0], [-11.762, -5.545, 1.96], [-3.921, -5.545, 1.96], [-7.841, -5.545, 1.96], [-7.841, 0.0, 1.96], [-3.921, 0.0, 1.96], [-1.96, -4.158, 1.96], [-1.96, 1.386, 1.96], [-5.881, 1.386, 1.96], [-9.802, -4.158, 1.96], [-5.881, -4.158, 1.96], [-9.802, -2.772, 3.921], [-1.96, -2.772, 3.921], [-5.881, -2.772, 3.921], [-5.881, 2.772, 3.921], [-5.881, -8.317, 3.921], [-7.841, 4.158, 3.921], [-3.921, -6.931, 3.921], [-7.841, -6.931, 3.921], [-7.841, -1.386, 3.921], [-3.921, -1.386, 3.921], [-7.847, -0.004, 5.882], [-0.002, -0.011, 5.903], [-3.922, -0.002, 5.889], [-7.84, -5.539, 5.872], [-3.932, -5.543, 5.885], [-9.81, -4.161, 5.883], [-1.961, -4.163, 5.878], [-5.884, -4.147, 5.899], [-5.883, 1.381, 5.874], [-1.958, 1.383, 5.895], [-7.828, -6.933, 7.819], [-7.868, -1.395, 7.84], [-3.914, -1.4, 7.85], [-3.951, -6.922, 7.854], [-1.958, -2.767, 7.832], [-5.866, 2.768, 7.83], [-7.826, 4.152, 7.886], [-9.833, -2.772, 7.845], [-5.9, -2.759, 7.878], [-5.88, -8.351, 7.886], [-5.846, 1.288, 9.718], [-7.868, -5.517, 9.751], [-7.869, 0.027, 9.771], [-3.99, -5.483, 9.788], [-1.988, -4.166, 9.773], [-3.882, -0.053, 9.839], [-9.827, -4.122, 9.832], [-1.921, 1.327, 9.867], [-5.943, -4.099, 9.884], [-7.793, 5.494, 9.904], [-7.828, -7.073, 11.562], [-5.797, 2.552, 11.7], [-9.866, -2.617, 11.724], [-1.949, -2.8, 11.729], [-4.021, -6.82, 11.749], [-7.918, -1.219, 11.779], [-3.916, -1.42, 11.812], [-7.72, 3.982, 11.808], [-5.814, -8.396, 11.856], [-5.996, -2.658, 11.862], [-8.204, -5.677, 13.545], [-9.6, -3.754, 13.712], [-5.21, -9.774, 13.934], [-5.601, 1.594, 13.988], [-4.328, -5.692, 14.033], [-1.964, -3.513, 14.041], [-8.09, -0.544, 14.171], [-6.248, -3.076, 14.199], [-3.767, -0.928, 14.202], [-7.337, 4.239, 14.221], [-6.851, -7.641, 14.275], [-6.564, -5.235, 15.634], [-9.109, -7.222, 15.644], [-5.906, -0.694, 15.655], [-7.68, 1.849, 15.652], [-3.424, 1.309, 15.661], [-10.906, -4.69, 15.669], [-4.108, -3.207, 15.676], [-8.356, -2.692, 15.681], [-1.638, -1.179, 15.691], [-2.304, -5.687, 15.72], [-4.822, -7.732, 15.764], [-8.735, -4.968, 16.363], [-10.511, -2.428, 16.377], [-5.546, 1.598, 16.435], [-6.958, -7.498, 16.444], [-1.967, -3.45, 16.446], [-3.772, -0.945, 16.448], [-7.326, 4.122, 16.456], [-8.023, -0.436, 16.459], [-6.244, -2.957, 16.458], [-5.184, -10.013, 16.461], [-4.46, -5.47, 16.468], [-9.631, -3.704, 17.396], [-7.848, -6.221, 17.398], [-2.863, -2.199, 17.42], [-6.432, 2.852, 17.42], [-4.659, 0.326, 17.42], [-8.91, 0.831, 17.433], [-5.349, -4.211, 17.442], [-6.069, -8.762, 17.447], [-3.555, -6.723, 17.451], [-7.126, -1.689, 17.451], [-0.375, -0.18, 17.455], [-9.978, -5.966, 18.133], [-7.493, -3.978, 18.135], [-4.289, 2.594, 18.133], [-6.776, 0.585, 18.14], [-8.567, 3.09, 18.144], [-4.991, -1.938, 18.149], [-2.521, 0.062, 18.151], [-5.715, -6.475, 18.158], [-3.206, -4.449, 18.161], [-9.265, -1.447, 18.162], [-3.91, -9.003, 18.165], [-2.858, -2.194, 19.931], [-5.352, -4.211, 19.928], [-3.57, -6.732, 19.931], [-6.068, -8.749, 19.925], [-4.642, 0.327, 19.927], [-7.132, -1.693, 19.929], [-7.851, -6.229, 19.923], [-6.424, 2.848, 19.923], [-8.918, 0.83, 19.93], [-9.627, -3.711, 19.925], [-0.364, -0.182, 19.925], [-2.503, 0.073, 20.626], [-4.996, -1.943, 20.628], [-3.215, -4.464, 20.631], [-5.712, -6.481, 20.627], [-4.286, 2.593, 20.622], [-6.78, 0.576, 20.625], [-7.49, -3.964, 20.623], [-9.989, -5.979, 20.621], [-8.561, 3.095, 20.626], [-9.273, -1.444, 20.628], [-3.927, -9.004, 20.626], [-3.749, -0.933, 21.669], [-6.243, -2.952, 21.668], [-4.462, -5.471, 21.669], [-6.958, -7.488, 21.664], [-5.532, 1.587, 21.666], [-8.025, -0.432, 21.668], [-8.738, -4.969, 21.665], [-7.313, 4.105, 21.665], [-1.966, -3.455, 21.67], [-10.52, -2.449, 21.667], [-5.175, -10.008, 21.665], [-1.609, -1.187, 22.368], [-4.104, -3.202, 22.37], [-2.322, -5.724, 22.369], [-4.819, -7.741, 22.367], [-3.393, 1.334, 22.367], [-5.887, -0.682, 22.369], [-6.601, -5.221, 22.368], [-9.095, -7.236, 22.366], [-7.668, 1.838, 22.368], [-8.381, -2.702, 22.367], [-10.876, -4.716, 22.366], [-5.174, -10.007, 24.146], [-3.748, -0.933, 24.148], [-1.965, -3.454, 24.148], [-4.461, -5.47, 24.147], [-6.956, -7.486, 24.146], [-5.53, 1.587, 24.147], [-6.242, -2.95, 24.148], [-8.738, -4.966, 24.146], [-7.312, 4.107, 24.147], [-8.024, -0.429, 24.147], [-10.52, -2.446, 24.146], [-3.392, 1.334, 24.85], [-5.887, -0.682, 24.851], [-4.105, -3.202, 24.851], [-6.6, -5.218, 24.85], [-9.095, -7.235, 24.85], [-7.669, 1.838, 24.85], [-8.382, -2.698, 24.85], [-10.878, -4.715, 24.849], [-1.61, -1.186, 24.85], [-2.323, -5.723, 24.85], [-4.818, -7.739, 24.849], [-2.501, 0.074, 25.881], [-4.996, -1.942, 25.882], [-3.213, -4.462, 25.882], [-5.709, -6.479, 25.88], [-4.283, 2.594, 25.881], [-6.778, 0.578, 25.882], [-7.491, -3.958, 25.881], [-9.986, -5.975, 25.881], [-8.56, 3.098, 25.882], [-9.273, -1.438, 25.881], [-3.927, -8.999, 25.88], [-6.064, -8.747, 26.585], [-4.638, 0.326, 26.586], [-2.855, -2.194, 26.586], [-5.35, -4.21, 26.586], [-7.846, -6.227, 26.585], [-6.42, 2.846, 26.586], [-7.133, -1.689, 26.586], [-9.628, -3.706, 26.585], [-0.361, -0.178, 26.585], [-8.914, 0.831, 26.586], [-3.568, -6.73, 26.585], [-2.5, 0.074, 28.366], [-4.995, -1.941, 28.367], [-3.213, -4.461, 28.366], [-5.708, -6.478, 28.363], [-4.283, 2.594, 28.365], [-6.779, 0.579, 28.368], [-7.491, -3.956, 28.364], [-9.986, -5.974, 28.365], [-8.56, 3.098, 28.368], [-9.273, -1.435, 28.366], [-3.927, -8.999, 28.364], [-6.065, -8.75, 29.061], [-4.64, 0.325, 29.066], [-2.857, -2.196, 29.066], [-5.353, -4.211, 29.062], [-7.848, -6.227, 29.06], [-6.422, 2.845, 29.065], [-7.136, -1.689, 29.065], [-9.63, -3.706, 29.062], [-0.362, -0.181, 29.064], [-8.917, 0.831, 29.066], [-3.571, -6.731, 29.063], [-3.39, 1.334, 30.105], [-5.887, -0.679, 30.106], [-4.102, -3.202, 30.104], [-6.598, -5.217, 30.099], [-9.093, -7.233, 30.104], [-7.667, 1.84, 30.109], [-8.382, -2.694, 30.104], [-10.875, -4.713, 30.105], [-1.607, -1.186, 30.108], [-2.324, -5.719, 30.108], [-4.816, -7.738, 30.102], [-5.171, -10.007, 30.804], [-3.745, -0.932, 30.808], [-1.963, -3.452, 30.811], [-4.461, -5.469, 30.807], [-6.953, -7.485, 30.802], [-5.528, 1.59, 30.807], [-6.243, -2.949, 30.804], [-8.736, -4.965, 30.803], [-7.309, 4.106, 30.809], [-8.028, -0.426, 30.809], [-10.521, -2.443, 30.804]]}, "structure_relaxed_in_r2scan": {"lattice_angstrom": [[-7.841, 5.545, 0.0], [-3.921, -11.089, 0.0], [2.015, -8.324, 48.635]], "species": ["W", "W", "W", "W", "W", "W", "W", "W", "W", "W", "W", "B", "B", "B", "B", "B", "B", "B", "B", "B", "B", "B", "B", "B", "B", "B", "B", "B", "B", "B", "B", "B", "B", "W", "W", "W", "W", "W", "W", "W", "W", "W", "W", "W", "Si", "Si", "Si", "Si", "Si", "Ge", "Ge", "Ge", "Ge", "Si", "Ge", "Si", "Ge", "Ge", "Ge", "Si", "Si", "Si", "Ge", "Si", "Ge", "Si", "Ge", "Si", "Si", "Ge", "Ge", "Si", "Si", "Ge", "Ge", "Si", "Si", "Si", "Si", "Si", "Ge", "Ge", "Ge", "Ge", "Ge", "Si", "Si", "Si", "Si", "Si", "Ge", "Ge", "Ge", "Ge", "Ge", "Si", "Si", "Si", "Si", "Si", "Ge", "Ge", "Ge", "Ge", "Ge", "Si", "Si", "Si", "Si", "Si", "Ge", "Ge", "Ge", "Ge", "Ge", "Si", "Si", "Si", "Si", "Si", "Ge", "Ge", "Ge", "Ge", "Ge", "Si", "Si", "Si", "Si", "Si", "Ge", "Ge", "Ge", "Ge", "Ge", "Si", "Si", "Si", "Si", "Si", "Ge", "Ge", "Ge", "Ge", "Ge", "Ge", "Ge", "Ge", "Ge", "Si", "Si", "Ge", "Si", "Si", "Si", "Ge", "Si", "Si", "Si", "Ge", "Si", "Ge", "Ge", "Ge", "Si", "Ge", "Si", "Si", "Si", "Ge", "Ge", "Ge", "Ge", "Si", "Si", "Ge", "Si", "Ge", "Ge", "Ge", "Ge", "Si", "Si", "Si", "Si", "Si", "W", "W", "W", "W", "W", "W", "W", "W", "W", "W", "W", "B", "B", "B", "B", "B", "B", "B", "B", "B", "B", "B", "B", "B", "B", "B", "B", "B", "B", "B", "B", "B", "B", "W", "W", "W", "W", "W", "W", "W", "W", "W", "W", "W", "W", "W", "W", "W", "W", "W", "W", "W", "W", "W", "W", "B", "B", "B", "B", "B", "B", "B", "B", "B", "B", "B", "B", "B", "B", "B", "B", "B", "B", "B", "B", "B", "B", "W", "W", "W", "W", "W", "W", "W", "W", "W", "W", "W", "W", "W", "W", "W", "W", "W", "W", "W", "W", "W", "W", "B", "B", "B", "B", "B", "B", "B", "B", "B", "B", "B", "B", "B", "B", "B", "B", "B", "B", "B", "B", "B", "B", "W", "W", "W", "W", "W", "W", "W", "W", "W", "W", "W", "W", "W", "W", "W", "W", "W", "W", "W", "W", "W", "W", "B", "B", "B", "B", "B", "B", "B", "B", "B", "B", "B", "B", "B", "B", "B", "B", "B", "B", "B", "B", "B", "B", "W", "W", "W", "W", "W", "W", "W", "W", "W", "W", "W"], "cartesian_positions_angstrom": [[-3.973, -9.005, -16.148], [-8.594, 3.065, -16.145], [-2.534, 0.064, -16.135], [-10.0, -5.988, -16.134], [-9.284, -1.448, -16.134], [-3.242, -4.458, -16.129], [-6.797, 0.555, -16.126], [-5.032, -1.968, -16.121], [-7.526, -3.966, -16.109], [-5.76, -6.49, -16.117], [-4.32, 2.592, -16.111], [-3.594, -6.736, -15.452], [-4.674, 0.299, -15.436], [-9.662, -3.702, -15.435], [-6.46, 2.831, -15.426], [-0.4, -0.205, -15.443], [-5.375, -4.226, -15.403], [-2.89, -2.212, -15.435], [-7.149, -1.7, -15.416], [-8.942, 0.813, -15.425], [-7.887, -6.246, -15.35], [-6.111, -8.767, -15.402], [-4.49, -5.488, -14.442], [-3.77, -0.945, -14.452], [-10.562, -2.447, -14.443], [-5.55, 1.582, -14.441], [-7.342, 4.089, -14.464], [-1.996, -3.47, -14.443], [-8.783, -4.968, -14.415], [-6.274, -2.99, -14.401], [-8.028, -0.431, -14.442], [-5.212, -10.034, -14.414], [-7.013, -7.506, -14.368], [-10.926, -4.711, -13.756], [-1.628, -1.23, -13.702], [-2.354, -5.742, -13.703], [-3.431, 1.316, -13.678], [-7.709, 1.806, -13.683], [-4.857, -7.777, -13.725], [-8.394, -2.698, -13.656], [-4.115, -3.203, -13.641], [-5.887, -0.699, -13.657], [-6.619, -5.239, -13.615], [-9.192, -7.217, -13.58], [-8.954, -4.677, -12.151], [-5.542, 1.712, -12.195], [-4.476, -5.702, -12.198], [-1.971, -3.425, -12.184], [-6.218, -3.054, -12.129], [-8.087, -0.557, -12.057], [-3.67, -0.851, -12.022], [-7.485, 4.479, -11.984], [-10.655, -2.681, -11.907], [-6.166, -8.609, -11.733], [-7.584, -6.695, -11.514], [-4.043, -5.35, -9.882], [-1.993, -4.075, -9.831], [-5.775, 1.3, -9.812], [-5.97, -3.916, -9.781], [-7.72, 5.441, -9.761], [-7.758, -5.495, -9.492], [-7.86, 0.093, -9.75], [-9.729, -4.233, -9.734], [-3.832, -0.097, -9.707], [-1.856, 1.275, -9.733], [-5.809, 2.748, -7.869], [-3.949, -6.874, -7.952], [-5.802, -8.378, -7.808], [-1.932, -2.771, -7.827], [-7.748, -7.018, -7.71], [-7.868, -1.345, -7.831], [-5.9, -2.677, -7.779], [-9.82, -2.713, -7.89], [-7.785, 4.099, -7.814], [-3.885, -1.421, -7.759], [-3.885, 0.02, -5.856], [-7.832, -5.536, -5.848], [0.048, -0.02, -5.874], [-3.919, -5.549, -5.915], [-7.84, 0.021, -5.867], [-5.877, -4.156, -5.884], [-5.858, 1.377, -5.893], [-1.96, -4.166, -5.88], [-1.899, 1.36, -5.852], [-9.796, -4.128, -5.916], [-5.881, -8.317, -3.921], [-5.881, -2.772, -3.921], [-9.802, -2.772, -3.921], [-1.96, -2.772, -3.921], [-5.881, 2.772, -3.921], [-3.921, -1.386, -3.921], [-7.841, -6.931, -3.921], [-7.841, 4.158, -3.921], [-3.921, -6.931, -3.921], [-7.841, -1.386, -3.921], [-3.921, -5.545, -1.96], [-3.921, 0.0, -1.96], [-7.841, 0.0, -1.96], [-11.762, -5.545, -1.96], [-7.841, -5.545, -1.96], [-1.96, 1.386, -1.96], [-5.881, -4.158, -1.96], [-9.802, -4.158, -1.96], [-1.96, -4.158, -1.96], [-5.881, 1.386, -1.96], [-1.96, -2.772, 0.0], [-5.881, -8.317, 0.0], [-5.881, 2.772, 0.0], [-9.802, -2.772, 0.0], [-5.881, -2.772, 0.0], [-3.921, -6.931, 0.0], [-3.921, -1.386, 0.0], [-7.841, -1.386, 0.0], [-7.841, 4.158, 0.0], [-7.841, -6.931, 0.0], [-11.762, -5.545, 1.96], [-3.921, -5.545, 1.96], [-7.841, -5.545, 1.96], [-7.841, 0.0, 1.96], [-3.921, 0.0, 1.96], [-1.96, -4.158, 1.96], [-1.96, 1.386, 1.96], [-5.881, 1.386, 1.96], [-9.802, -4.158, 1.96], [-5.881, -4.158, 1.96], [-9.802, -2.772, 3.921], [-1.96, -2.772, 3.921], [-5.881, -2.772, 3.921], [-5.881, 2.772, 3.921], [-5.881, -8.317, 3.921], [-7.841, 4.158, 3.921], [-3.921, -6.931, 3.921], [-7.841, -6.931, 3.921], [-7.841, -1.386, 3.921], [-3.921, -1.386, 3.921], [-7.855, 0.0, 5.882], [-0.014, -0.008, 5.906], [-3.929, 0.003, 5.892], [-7.851, -5.531, 5.854], [-3.948, -5.526, 5.873], [-9.826, -4.157, 5.882], [-1.97, -4.158, 5.882], [-5.899, -4.137, 5.897], [-5.894, 1.384, 5.878], [-1.97, 1.392, 5.903], [-7.856, -6.919, 7.788], [-7.886, -1.394, 7.836], [-3.926, -1.394, 7.852], [-3.981, -6.897, 7.833], [-1.971, -2.762, 7.84], [-5.886, 2.776, 7.834], [-7.847, 4.162, 7.896], [-9.87, -2.737, 7.821], [-5.909, -2.747, 7.875], [-5.901, -8.332, 7.895], [-5.868, 1.284, 9.719], [-7.939, -5.43, 9.652], [-7.885, 0.029, 9.764], [-3.998, -5.476, 9.778], [-2.0, -4.166, 9.778], [-3.895, -0.037, 9.83], [-9.886, -4.068, 9.797], [-1.957, 1.36, 9.896], [-5.961, -4.103, 9.866], [-7.825, 5.525, 9.904], [-7.912, -6.966, 11.406], [-5.806, 2.595, 11.668], [-9.895, -2.643, 11.743], [-1.954, -2.799, 11.732], [-4.055, -6.837, 11.711], [-7.94, -1.233, 11.766], [-3.924, -1.423, 11.802], [-7.738, 3.993, 11.809], [-5.974, -8.255, 11.81], [-6.002, -2.656, 11.833], [-8.114, -5.76, 13.497], [-9.55, -3.851, 13.696], [-5.046, -9.796, 13.889], [-5.55, 1.605, 13.953], [-4.307, -5.834, 13.987], [-1.952, -3.614, 14.011], [-8.056, -0.576, 14.136], [-6.256, -3.12, 14.151], [-3.693, -0.93, 14.169], [-7.296, 4.289, 14.189], [-6.739, -7.821, 14.127], [-6.511, -5.268, 15.568], [-9.076, -7.241, 15.594], [-5.882, -0.714, 15.627], [-7.655, 1.786, 15.621], [-3.387, 1.282, 15.626], [-10.845, -4.707, 15.695], [-4.068, -3.209, 15.649], [-8.352, -2.709, 15.653], [-1.58, -1.193, 15.676], [-2.302, -5.734, 15.691], [-4.777, -7.771, 15.738], [-8.69, -4.992, 16.347], [-10.488, -2.455, 16.395], [-5.503, 1.58, 16.391], [-6.916, -7.52, 16.396], [-1.929, -3.475, 16.424], [-3.738, -0.972, 16.411], [-7.278, 4.093, 16.42], [-8.007, -0.466, 16.418], [-6.219, -2.981, 16.408], [-5.142, -10.05, 16.422], [-4.439, -5.5, 16.446], [-9.588, -3.724, 17.379], [-7.811, -6.244, 17.332], [-2.826, -2.218, 17.397], [-6.397, 2.819, 17.374], [-4.628, 0.298, 17.401], [-8.886, 0.809, 17.408], [-5.315, -4.232, 17.395], [-6.037, -8.793, 17.411], [-3.535, -6.745, 17.434], [-7.098, -1.709, 17.414], [-0.34, -0.208, 17.434], [-9.937, -6.0, 18.098], [-7.454, -3.991, 18.087], [-4.248, 2.564, 18.087], [-6.748, 0.556, 18.099], [-8.528, 3.056, 18.104], [-4.972, -1.962, 18.1], [-2.491, 0.045, 18.114], [-5.7, -6.506, 18.118], [-3.183, -4.467, 18.119], [-9.238, -1.468, 18.117], [-3.886, -9.034, 18.124], [-2.833, -2.227, 19.877], [-5.326, -4.235, 19.873], [-3.544, -6.75, 19.884], [-6.024, -8.761, 19.878], [-4.617, 0.295, 19.875], [-7.104, -1.707, 19.879], [-7.82, -6.253, 19.873], [-6.388, 2.824, 19.867], [-8.889, 0.808, 19.878], [-9.607, -3.744, 19.875], [-0.332, -0.211, 19.88], [-2.471, 0.054, 20.579], [-4.969, -1.967, 20.584], [-3.188, -4.487, 20.588], [-5.681, -6.496, 20.584], [-4.251, 2.568, 20.573], [-6.752, 0.556, 20.585], [-7.465, -3.983, 20.573], [-9.959, -6.004, 20.579], [-8.53, 3.073, 20.581], [-9.246, -1.465, 20.582], [-3.898, -9.026, 20.587], [-3.723, -0.955, 21.622], [-6.218, -2.976, 21.626], [-4.435, -5.493, 21.63], [-6.931, -7.512, 21.623], [-5.503, 1.563, 21.62], [-7.998, -0.456, 21.626], [-8.71, -4.993, 21.624], [-7.285, 4.083, 21.625], [-1.938, -3.479, 21.626], [-10.493, -2.472, 21.622], [-5.146, -10.032, 21.621], [-1.585, -1.214, 22.312], [-4.079, -3.226, 22.312], [-2.295, -5.746, 22.316], [-4.792, -7.763, 22.313], [-3.366, 1.31, 22.307], [-5.861, -0.709, 22.314], [-6.575, -5.242, 22.312], [-9.066, -7.258, 22.309], [-7.637, 1.82, 22.311], [-8.356, -2.726, 22.308], [-10.847, -4.738, 22.314], [-5.146, -10.029, 24.101], [-3.723, -0.955, 24.101], [-1.942, -3.477, 24.102], [-4.435, -5.495, 24.101], [-6.93, -7.51, 24.1], [-5.505, 1.561, 24.099], [-6.217, -2.969, 24.098], [-8.715, -4.993, 24.099], [-7.287, 4.087, 24.102], [-8.001, -0.45, 24.102], [-10.497, -2.471, 24.101], [-3.365, 1.31, 24.784], [-5.862, -0.703, 24.784], [-4.08, -3.225, 24.785], [-6.575, -5.24, 24.784], [-9.069, -7.258, 24.784], [-7.643, 1.818, 24.784], [-8.357, -2.72, 24.786], [-10.851, -4.737, 24.787], [-1.584, -1.208, 24.785], [-2.297, -5.746, 24.787], [-4.793, -7.761, 24.785], [-2.477, 0.054, 25.831], [-4.971, -1.964, 25.83], [-3.189, -4.485, 25.832], [-5.683, -6.5, 25.83], [-4.258, 2.572, 25.83], [-6.753, 0.558, 25.83], [-7.466, -3.98, 25.829], [-9.961, -5.998, 25.833], [-8.536, 3.078, 25.832], [-9.247, -1.461, 25.83], [-3.902, -9.022, 25.832], [-6.04, -8.769, 26.515], [-4.617, 0.303, 26.515], [-2.833, -2.214, 26.516], [-5.328, -4.23, 26.514], [-7.821, -6.249, 26.513], [-6.396, 2.823, 26.513], [-7.107, -1.709, 26.514], [-9.604, -3.73, 26.513], [-0.338, -0.198, 26.516], [-8.89, 0.812, 26.516], [-3.546, -6.756, 26.516], [-2.477, 0.054, 28.307], [-4.971, -1.966, 28.303], [-3.186, -4.482, 28.303], [-5.683, -6.498, 28.301], [-4.258, 2.576, 28.304], [-6.756, 0.559, 28.301], [-7.468, -3.979, 28.3], [-9.967, -6.001, 28.303], [-8.538, 3.075, 28.307], [-9.248, -1.456, 28.307], [-3.901, -9.018, 28.302], [-6.039, -8.771, 28.993], [-4.616, 0.306, 28.995], [-2.832, -2.213, 28.991], [-5.327, -4.232, 28.984], [-7.824, -6.246, 28.987], [-6.398, 2.825, 28.989], [-7.111, -1.708, 28.994], [-9.606, -3.726, 28.989], [-0.339, -0.201, 28.995], [-8.894, 0.812, 28.991], [-3.544, -6.75, 28.99], [-3.371, 1.31, 30.036], [-5.864, -0.7, 30.026], [-4.081, -3.23, 30.033], [-6.574, -5.238, 30.025], [-9.072, -7.255, 30.033], [-7.645, 1.823, 30.037], [-8.356, -2.716, 30.034], [-10.851, -4.738, 30.03], [-1.591, -1.204, 30.042], [-2.297, -5.742, 30.041], [-4.792, -7.759, 30.029], [-5.145, -10.021, 30.74], [-3.738, -0.967, 30.737], [-1.942, -3.473, 30.742], [-4.437, -5.493, 30.739], [-6.925, -7.498, 30.735], [-5.51, 1.573, 30.735], [-6.217, -2.977, 30.732], [-8.715, -4.991, 30.735], [-7.295, 4.083, 30.747], [-7.995, -0.436, 30.737], [-10.497, -2.475, 30.735]]}}], "notes_on_the_results": {"notes": ["the search could add or remove atoms at the chemical potentials given, as if from a reservoir, and the interface energy includes what that gained; had the two crystals been their only source, with pure elements left over, the same cells would give 1.66 J/m², or less if those elements reacted in turn"]}, "run_times": ["structure search with the learned potential PET-MAD, 3 runs (284 to 362 atoms): 1,616 to 2,029 s each on 16 vCPUs (AMD EPYC).", "r²SCAN relaxation in our DFT code, 3 runs (284 to 362 atoms): 387 to 1,306 s each on 60 vCPUs (AMD EPYC, Intel Xeon).", "r²SCAN single point in our DFT code (284 atoms): 1,581 s on 60 vCPUs (Intel Xeon).", "r²SCAN single point in our DFT code, 2 runs (288 to 362 atoms): 180 to 431 s each on 60 vCPUs (AMD EPYC)."]}